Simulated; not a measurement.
{"formula": "MnS", "space_group": "P4/nmm", "property": "relaxed structure and ground state", "method": {"name": "optB86b-vdW", "program": "VASP 6.6.1", "in_general": "The crystal is relaxed with density functional theory in VASP, a plane-wave PAW code, using optB86b-vdW, a nonlocal van der Waals functional, with spin. DFT starts from a learned potential's guess (PET-MAD or PET-OMat) where that lies near the starting structure, and from the starting structure too where the guess goes far. A few collinear magnetic orders are tried wherever a moment survives, and the relaxation keeps the starting symmetry unless such an order lowers it. All this is at 0 K, for perfectly ordered crystals, without zero-point energy, spin–orbit coupling or a Hubbard U. VASP gives the energies, forces and stresses, and our own optimiser moves the atoms and the cell, with the stress corrected for the finite cutoff.", "caveats": ["This functional's exchange is a GGA's, which makes a magnetic insulator's gap far too narrow, or closes it. In our test rev-vdW-DF2 gave NiCl₂ 1.0 eV, where HSE06 gave 4.2.", "The ground state's runs didn't search the filling of the open d or f shell, so a state of lower energy, perhaps with a gap, may have been missed."]}, "notes": ["This functional's exchange is a GGA's, which makes a magnetic insulator's gap far too narrow, or closes it. In our test rev-vdW-DF2 gave NiCl₂ 1.0 eV, where HSE06 gave 4.2."], "values": {"volume_Å3_per_atom": 16.3, "density_g_per_cm3": 4.43, "formation_energy_eV_per_atom": -0.599, "band_gap_eV": 0.0, "magnetic_order": "antiferromagnetic", "net_spin_moment_μB_per_formula_unit": 0.0, "largest_atomic_spin_moment_μB": 3.37}, "structure": {"origin_choice": 2, "cell": {"a": 3.364, "c": 5.76}, "sites": [["Mn", "2c", 0.25, 0.25, 0.1442], ["S", "2c", 0.25, 0.25, 0.7455]], "relaxed_in": "optB86b-vdW", "starting_structure": "a measured one from the Crystallography Open Database", "before_relaxation": {"space_group": "Fm-3m", "cell": {"a": 5.224}, "sites": [["Mn", "4a", 0, 0, 0], ["S", "4b", 0.5, 0.5, 0.5]]}}, "measured": ["The calculation began from the structure of COD 9008675 (Wyckoff, Crystal Structures, volume 1, 1963)."], "notes_on_the_results": {"notes": ["Relaxed MnS: space group P4/nmm, 4 atoms in the primitive cell, 16.30 Å³ per atom, 4.43 g/cm³", "The crystal began in space group Fm-3m with 2 atoms in the primitive cell, and lost some of that symmetry.", "Neighbours: Mn has 5 S (1 at 2.30 and 4 at 2.46 Å) and 4 Mn at 2.90 Å [MnS₅ square pyramid]. S has 5 Mn (1 at 2.30 and 4 at 2.46 Å).", "The strongest bonds, judged by their lengths, form layers, and the shortest contact between those is Mn–S at 3.46 Å.", "DFT ends in this structure both from the starting structure and from a learned potential's guess.", "Formation energy: −0.599 eV per atom, from antiferromagnetic γ-Mn (space group I4/mmm, not its usual form) and orthorhombic S₈ (space group Fddd).", "Magnetism: antiferromagnetic, with no net moment. Spins are opposed in all of the Mn–Mn pairs at 2.90 Å and in none at 3.36 Å. The spins form (001) layers 1.7 to 4.1 Å apart, two up and two down. In the usual cubic axes of the undistorted crystal, they are (100) layers. The pairs that S bridges at over 140° are Mn–S–Mn at 4.76 Å (150°), all parallel. The moments within atomic spheres, whose radii are about 0.4 of each atom's shortest bond and so grow with it, are Mn ±3.37 μB.", "This is the lowest state found from five collinear starts. On the structure relaxed from parallel spins, rougher runs with fewer k-points give the states these energies in meV per Mn, by the share of Mn–Mn pairs that are opposed: half at 3.57 Å and all at 5.04 Å, −107; this order (1/3 at 3.57 Å and 1/3 at 5.04 Å), −30; 2/3 at 3.57 Å and 1/3 at 5.04 Å, −30; 2/3 at 3.57 Å and none at 5.04 Å, −10.1; parallel, 0. With each relaxed and with the full k-points, this state lies 119 meV per Mn below parallel spins. The order that is lowest in the list ends 1.9 meV per Mn above this one.", "This order ends lower than in the list, after a relaxation that strains the crystal by up to 13.3% and shifts atoms by up to 0.53 Å.", "Band gap (optB86b-vdW): none, so it is a metal. Its electrons could fill whole bands, but these overlap the next by at least 1.31 eV. The density of states at the Fermi level, averaged over about 0.1 eV, is 0.27 per eV per atom."]}, "run_times": {"this_calculation": ["VASP, optB86b-vdW single point, 11 runs (spin-polarised): from 13 s (2 atoms, 5×5×5 k-mesh, light settings) to 96 s (8 atoms, 432 k-points, light settings) on 16 vCPUs, summing to 8.3 min.", "The learned potential PET-OMat, finite-difference Hessian to precondition DFT's relaxation, 10 runs: from 7 s (4 atoms) to 14 s (8 atoms) on 4 vCPUs, summing to 98 s.", "VASP, optB86b-vdW relaxation, 10 runs (spin-polarised): from 60 s (2 atoms, 8×8×8 k-mesh, 3 steps) to 24 min (8 atoms, 144 k-points, 12 steps) on 16 vCPUs, summing to 66 min.", "VASP, optB86b-vdW single point with band energies (8 atoms, 392 k-points, bands at 103 k-points, spin-polarised): 3.4 min on 16 vCPUs (Intel Xeon).", "Together these used 21 vCPU-hours."]}}